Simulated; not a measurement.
{"material": "amorphous P₀.₉Be₀.₁O₂.₃₅ on 3C-SiC", "family": "amorphous insulators on silicon, germanium and other cubic channels", "design": {"channel": "3C-SiC", "host": "P", "guest": "Be", "share": 0.1, "nitrogen": 0}, "what": "one cell of amorphous P₀.₉Be₀.₁O₂.₃₅", "formula": "Be3O78P30", "method": "Quenched from the melt with the learned potential PET-MAD, which also gave the vibrations, and relaxed with its cell in r²SCAN (our DFT code). The gap with vibrations is from one snapshot, so its difference from the gap at rest is noisy. A gap is at Γ. It passes over one filled level for every 20 anions, and up to as many empty ones that are spread over fewer than ten atoms. The optical permittivity is from r²SCAN in VASP.", "check_against_measurements": {"summary": "This method failed its check, against internal photoemission from one group on 12 channels and photoemission from seven groups on silicon. Between channels, a change in the insulator's conduction edge over the channel's valence edge was 0.68 eV off (root mean square), where 0.5 was allowed and predicting no change gives 0.70. A change of insulator was 0.69 eV off for electrons, against 0.64, and 0.87 for holes, against 0.92. Without silica, both were about twice as far off as predicting no change. Against internal photoemission, the conduction edges of insulators other than silica lay 0.5 eV too low on silicon, on average, and 0.5 eV too high on germanium. Barriers for holes were 0.7 eV too high on average, and Al₂O₃'s and HfO₂'s on silicon 0.9 to 2.3 eV too high. Nine of the alloy channels weren't compared, SiGe among them. The channel's gap, which the barrier for electrons subtracts, is unchecked, as are the density, the permittivity and the bonds.", "properties": {}}, "caveats": ["By our own rule, a cell is partly crystallised if its cations' strongest Bragg peak is over half a perfect crystal's. Glassy ones have 0.15 to 0.4 of it, and some lie between.", "The hybrid's gaps of these glasses can miss those of real films by about 2 eV either way. Silica's is 9.9 eV against a measured 8.9 (Afanas'ev and Stesmans, 2000)."], "quench_ps": 13.8, "partly_crystallised": false, "density_g_cm3": 1.829, "optical_permittivity_zz": 1.936, "gap_ev": {"r2scan": 4.526, "hse06": 5.721, "dielectric_dependent_pbe0": 9.428, "dielectric_dependent_pbe0_with_vibrations": 8.988}, "cations": {"Be": {"anions_around": 4.0, "median_bond_angstrom": 1.617}, "P": {"anions_around": 4.033, "median_bond_angstrom": 1.567}}, "largest_force_left_ev_angstrom": 0.448, "structure_from_learned_potential": {"lattice_angstrom": [[13.139, 0.0, 0.0], [0.0, 13.139, 0.0], [0.0, 0.0, 13.139]], "sites_fractional": [["Be", 0.1398, 0.9126, 0.4038], ["O", 0.9981, 0.3076, 0.5729], ["O", 0.2151, 0.3608, 0.3679], ["O", 0.3311, 0.0041, 0.6305], ["P", 0.8949, 0.3506, 0.5742], ["O", 0.7621, 0.5706, 0.8313], ["O", 0.2946, 0.2296, 0.6979], ["O", 0.5025, 0.0011, 0.7012], ["O", 0.3467, 0.1708, 0.8843], ["O", 0.9874, 0.0941, 0.7259], ["O", 0.121, 0.2813, 0.2116], ["O", 0.1633, 0.8315, 0.1831], ["P", 0.6418, 0.6873, 0.0078], ["O", 0.4111, 0.592, 0.8287], ["P", 0.1666, 0.7444, 0.2721], ["O", 0.7264, 0.4833, 0.4665], ["O", 0.8439, 0.5226, 0.1462], ["O", 0.7088, 0.0652, 0.6428], ["O", 0.2262, 0.9579, 0.4774], ["O", 0.8173, 0.4299, 0.3064], ["O", 0.1663, 0.1166, 0.8135], ["O", 0.3639, 0.2122, 0.5191], ["O", 0.4088, 0.2719, 0.3436], ["O", 0.4257, 0.8339, 0.6386], ["O", 0.2342, 0.6618, 0.2445], ["O", 0.8271, 0.6453, 0.5416], ["P", 0.7234, 0.085, 0.7496], ["O", 0.4791, 0.9784, 0.5095], ["P", 0.2646, 0.2196, 0.5898], ["O", 0.6031, 0.7476, 0.091], ["P", 0.4617, 0.2358, 0.242], ["O", 0.5414, 0.2208, 0.4646], ["O", 0.5208, 0.1794, 0.9762], ["O", 0.5525, 0.8692, 0.8397], ["P", 0.8471, 0.6161, 0.0599], ["P", 0.5365, 0.9812, 0.808], ["O", 0.7274, 0.6076, 0.0273], ["Be", 0.782, 0.5351, 0.5665], ["P", 0.7196, 0.2964, 0.7033], ["O", 0.6992, 0.5283, 0.6516], ["O", 0.2294, 0.1685, 0.3234], ["O", 0.8207, 0.046, 0.8087], ["O", 0.6953, 0.5786, 0.2647], ["P", 0.148, 0.9514, 0.1922], ["O", 0.4618, 0.3082, 0.1599], ["O", 0.638, 0.0409, 0.8265], ["P", 0.0961, 0.3199, 0.9112], ["P", 0.6403, 0.7853, 0.8085], ["O", 0.8794, 0.6144, 0.3087], ["O", 0.8306, 0.2859, 0.6549], ["O", 0.7229, 0.2027, 0.7814], ["P", 0.4298, 0.1248, 0.9453], ["P", 0.7011, 0.508, 0.7637], ["O", 0.6379, 0.2982, 0.6291], ["P", 0.7985, 0.5426, 0.254], ["O", 0.1004, 0.9978, 0.1036], ["O", 0.4041, 0.1305, 0.2165], ["P", 0.439, 0.286, 0.461], ["O", 0.1041, 0.2662, 0.0263], ["O", 0.2768, 0.9947, 0.1842], ["O", 0.5819, 0.506, 0.798], ["O", 0.2023, 0.1246, 0.5641], ["P", 0.3202, 0.0913, 0.141], ["P", 0.2193, 0.9987, 0.5833], ["O", 0.1232, 0.9773, 0.2997], ["O", 0.709, 0.1369, 0.4041], ["O", 0.6845, 0.758, 0.9159], ["O", 0.0196, 0.2296, 0.8629], ["O", 0.2014, 0.3118, 0.5528], ["P", 0.4332, 0.9392, 0.6031], ["P", 0.1261, 0.3668, 0.465], ["O", 0.8738, 0.8085, 0.4431], ["O", 0.1969, 0.3038, 0.8607], ["O", 0.5711, 0.6934, 0.7768], ["O", 0.376, 0.0644, 0.0411], ["O", 0.2581, 0.3665, 0.0998], ["P", 0.7611, 0.3955, 0.4062], ["O", 0.9174, 0.5825, 0.9795], ["P", 0.9092, 0.713, 0.5059], ["Be", 0.2548, 0.2083, 0.8143], ["O", 0.1433, 0.9647, 0.6567], ["P", 0.6306, 0.2105, 0.3843], ["O", 0.0443, 0.7019, 0.269], ["P", 0.167, 0.2599, 0.3222], ["O", 0.8793, 0.4617, 0.5918], ["O", 0.0744, 0.2682, 0.3996], ["O", 0.2415, 0.1723, 0.1118], ["O", 0.9965, 0.0387, 0.8875], ["P", 0.0548, 0.1238, 0.8238], ["O", 0.0321, 0.9199, 0.4606], ["O", 0.4596, 0.0172, 0.888], ["P", 0.9315, 0.0006, 0.7873], ["O", 0.9686, 0.7801, 0.5845], ["O", 0.1714, 0.7991, 0.3721], ["O", 0.5585, 0.619, 0.9518], ["O", 0.8371, 0.3247, 0.4648], ["O", 0.7098, 0.8269, 0.7343], ["O", 0.0452, 0.5113, 0.3217], ["O", 0.6707, 0.3261, 0.3693], ["P", 0.1865, 0.2841, 0.1095], ["O", 0.8645, 0.7151, 0.1104], ["O", 0.7269, 0.387, 0.7804], ["P", 0.9417, 0.8888, 0.5199], ["O", 0.9944, 0.6513, 0.4467], ["O", 0.442, 0.3903, 0.4944], ["O", 0.0419, 0.4152, 0.9142], ["P", 0.5197, 0.6002, 0.8385], ["O", 0.5692, 0.1947, 0.2801], ["O", 0.88, 0.9615, 0.5757], ["P", 0.9994, 0.6116, 0.3305], ["O", 0.9378, 0.894, 0.7647]]}, "structure_after_r2scan": {"lattice_angstrom": [[13.064, 0.184, 0.404], [0.184, 12.233, 1.436], [0.404, 1.436, 12.703]], "sites_fractional": [["Be", 0.1689, 0.9082, 0.4166], ["O", 0.9938, 0.3373, 0.5422], ["O", 0.1859, 0.3989, 0.3502], ["O", 0.3294, 0.0043, 0.6412], ["P", 0.8792, 0.3682, 0.5505], ["O", 0.7395, 0.5754, 0.7974], ["O", 0.2657, 0.2231, 0.6987], ["O", 0.4977, 0.0295, 0.708], ["O", 0.306, 0.1752, 0.8992], ["O", 0.9755, 0.057, 0.7702], ["O", 0.1252, 0.3309, 0.1884], ["O", 0.2323, 0.827, 0.205], ["P", 0.6537, 0.6082, 0.0324], ["O", 0.4124, 0.5027, 0.9216], ["P", 0.2346, 0.7325, 0.3146], ["O", 0.7011, 0.5047, 0.4313], ["O", 0.9187, 0.5854, 0.1204], ["O", 0.749, 0.0446, 0.6739], ["O", 0.2407, 0.964, 0.4854], ["O", 0.8094, 0.4728, 0.2677], ["O", 0.1569, 0.0645, 0.84], ["O", 0.3422, 0.2353, 0.5108], ["O", 0.4076, 0.3146, 0.3235], ["O", 0.4659, 0.8531, 0.6361], ["O", 0.3058, 0.6422, 0.3076], ["O", 0.7773, 0.684, 0.4816], ["P", 0.7355, 0.0487, 0.7854], ["O", 0.48, 0.0519, 0.5046], ["P", 0.2431, 0.2228, 0.5878], ["O", 0.6171, 0.6075, 0.1417], ["P", 0.475, 0.262, 0.2397], ["O", 0.527, 0.2758, 0.4712], ["O", 0.4995, 0.2296, 0.8512], ["O", 0.5061, 0.8552, 0.8645], ["P", 0.8772, 0.642, 0.9885], ["P", 0.5184, 0.9829, 0.8236], ["O", 0.7676, 0.5735, 0.0161], ["Be", 0.7432, 0.5564, 0.527], ["P", 0.7262, 0.2804, 0.7154], ["O", 0.6706, 0.5285, 0.6285], ["O", 0.2234, 0.1945, 0.3293], ["O", 0.8125, 0.9791, 0.8674], ["O", 0.8215, 0.6853, 0.2604], ["P", 0.1972, 0.955, 0.1881], ["O", 0.5014, 0.3356, 0.1375], ["O", 0.6281, 0.0121, 0.8504], ["P", 0.0372, 0.2617, 0.9214], ["P", 0.5935, 0.7654, 0.8361], ["O", 0.9698, 0.5489, 0.3058], ["O", 0.8407, 0.2835, 0.6525], ["O", 0.7424, 0.172, 0.8078], ["P", 0.4186, 0.1591, 0.9095], ["P", 0.6835, 0.5027, 0.7475], ["O", 0.6471, 0.2829, 0.6409], ["P", 0.871, 0.5899, 0.2297], ["O", 0.15, 0.9973, 0.0867], ["O", 0.4097, 0.1562, 0.2305], ["P", 0.4174, 0.3287, 0.4441], ["O", 0.0847, 0.2473, 0.0412], ["O", 0.317, 0.0107, 0.1752], ["O", 0.5695, 0.479, 0.8018], ["O", 0.1842, 0.1256, 0.5684], ["P", 0.3496, 0.131, 0.1376], ["P", 0.2221, 0.9862, 0.5961], ["O", 0.155, 0.9768, 0.2926], ["O", 0.689, 0.1448, 0.462], ["O", 0.6395, 0.7262, 0.9496], ["O", 0.0017, 0.1311, 0.9382], ["O", 0.1728, 0.3301, 0.5447], ["P", 0.447, 0.9728, 0.6037], ["P", 0.0953, 0.3724, 0.4547], ["O", 0.889, 0.8591, 0.3837], ["O", 0.1278, 0.274, 0.8417], ["O", 0.5226, 0.6689, 0.8264], ["O", 0.4278, 0.1439, 0.0409], ["O", 0.218, 0.4072, 0.0043], ["P", 0.7483, 0.4219, 0.3756], ["O", 0.9469, 0.5894, 0.922], ["P", 0.8713, 0.7486, 0.4688], ["Be", 0.2152, 0.1862, 0.8203], ["O", 0.1476, 0.9282, 0.6766], ["P", 0.6174, 0.2253, 0.408], ["O", 0.112, 0.6787, 0.3041], ["P", 0.1573, 0.2925, 0.3072], ["O", 0.8565, 0.4863, 0.5521], ["O", 0.0528, 0.2884, 0.3862], ["O", 0.2567, 0.2099, 0.1149], ["O", 0.9994, 0.9303, 0.9239], ["P", 0.0462, 0.0496, 0.8693], ["O", 0.0558, 0.8943, 0.47], ["O", 0.4432, 0.0283, 0.9034], ["P", 0.9225, 0.9344, 0.8258], ["O", 0.9004, 0.7976, 0.5647], ["O", 0.2168, 0.7856, 0.4078], ["O", 0.595, 0.5269, 0.9772], ["O", 0.83, 0.3428, 0.4473], ["O", 0.663, 0.8197, 0.7494], ["O", 0.0787, 0.5028, 0.4531], ["O", 0.6738, 0.3422, 0.3438], ["P", 0.1735, 0.3102, 0.0741], ["O", 0.8551, 0.7606, 0.9853], ["O", 0.7307, 0.374, 0.7782], ["P", 0.9441, 0.9163, 0.4814], ["O", 0.9701, 0.6674, 0.4485], ["O", 0.397, 0.4384, 0.462], ["O", 0.9479, 0.3343, 0.9097], ["P", 0.515, 0.5386, 0.8872], ["O", 0.5656, 0.1997, 0.3072], ["O", 0.8959, 0.0209, 0.4904], ["P", 0.0328, 0.6067, 0.374], ["O", 0.9235, 0.8523, 0.7625]]}, "run_times": ["r²SCAN and HSE06 on the channel's crystal in our DFT code (8 atoms): 9 s on 16 vCPUs (AMD EPYC).", "melt, quench and vibrations of the glass with PET-MAD, 6 runs (111 atoms): 2,405 to 2,596 s each on 4 vCPUs (AMD EPYC).", "r²SCAN relaxation of the glass in our DFT code, 5 runs (111 atoms): 240 to 1,753 s each on 16 vCPUs (AMD EPYC, Intel Xeon).", "levels of the glass in our DFT code, once with HSE06 and twice with dielectric-dependent PBE0, 5 runs (111 atoms): 242 to 491 s each on 16 vCPUs (AMD EPYC).", "r²SCAN relaxation of the glass in our DFT code, with no result: 1,080 s on 16 vCPUs (AMD EPYC).", "melt and quench of the insulator on the channel with PET-MAD, 10 runs (240 atoms): 577 to 1,765 s each on 16 vCPUs (AMD EPYC, Intel Xeon).", "r²SCAN relaxation of the stack in our DFT code, 10 runs (240 atoms): 117 to 576 s each on 16 vCPUs (AMD EPYC, Intel Xeon)."]}